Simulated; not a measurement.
{"formula": "Ti5ZnIn2", "space_group": "I4/mmm", "property": "orbital make-up of the electronic states", "method": {"name": "r²SCAN, with Löwdin's projections of the states", "program": "our DFT code", "known_error": "In our tests on 61 crystals, our DFT code and VASP agreed within 0.05 eV on a centre and 1 point on a share nine times in ten, but another choice of orbitals often changes a share by 10 to 60% of itself, and typically moves a centre by 0.1 eV, or by 0.3 for an early metal's d and 0.7 for a metal's p."}, "notes": ["Our DFT code projects the states on free atoms' orbitals, made orthogonal by Löwdin's method, and our own script averages over energy, so counts and shares are approximate.", "A shell's centre is the mean energy of the middle 80% of its filled states, over all its element's atoms, and its marks are the means around their 10% and 90% points. Its count includes its share of the bonds, so a formally empty shell has one too.", "In our tests against measurement (in arXiv:1505.05245 and arXiv:2007.11150), r²SCAN put the d states of Zn and Cd 1.6 to 3.2 eV too high.", "Energies are from the Fermi level, and states are counted down to −17 eV. A shell may have gaps between its marks, so its centre is a mean and needn't be a level. Weight in a distant band can pull a mark far out, and the centre too.", "Densities of states are of both spins, and are converged to about 5%, except beside narrow peaks and in dips. Those at the Fermi level are averaged over about 0.1 eV, so beside a steep edge they take in its tail.", "The rest of the states lies in shells that aren't named, such as most elements' outer s, or in no orbital, as between the atoms. Most metals' empty p shells aren't projected on, so their neighbours' counts and shares take in part of that weight.", "These states are calculated without spin–orbit coupling, which would split In 5p.", "The remaining notes are on the crystal's structure and ground state.", "r²SCAN can give a metal moments that are too large, or that the real one lacks, and can choose the wrong order."], "caution": "The crystal's structure or ground state is in some doubt; see the notes after the results.", "structure": {"cell": {"a": 4.082, "c": 17.103}, "sites": [["Ti", "2a", 0, 0, 0], ["Ti", "8g", 0, 0.5, 0.1173], ["Zn", "2b", 0, 0, 0.5], ["In", "4e", 0, 0, 0.2499]], "relaxed_in": "r²SCAN", "starting_structure": "a calculated one from the Alexandria database"}, "values": {"filled_shells": {"Ti 3d": {"electrons_per_atom": 3.0, "centre_eV": -1.23, "lower_mark_eV": -3.2, "upper_mark_eV": -0.3}, "Zn 3d": {"electrons_per_atom": 9.9, "centre_eV": -6.89, "lower_mark_eV": -7.0, "upper_mark_eV": -6.8}, "In 5s": {"electrons_per_atom": 1.1, "centre_eV": -6.33, "lower_mark_eV": -9.3, "upper_mark_eV": -2.6}, "In 5p": {"electrons_per_atom": 2.5, "centre_eV": -3.28, "lower_mark_eV": -7.5, "upper_mark_eV": -1.0}}, "states_at_the_fermi_level_per_eV_per_atom": 0.9, "mean_states_per_eV_per_atom_in_ranges_from_the_fermi_level": {"−1.5 to 0 eV": 0.99, "−0.3 to 0 eV": 0.79, "0 to 0.3 eV": 0.72, "0 to 1.5 eV": 0.94}, "shares_at_the_fermi_level_percent": {"Ti 3d": 83, "In 5p": 7, "In 5s": 1, "the rest": 8}, "states_at_the_fermi_level_per_eV_per_atom_of_its_element": {"Ti 3d": 1.19, "Zn 3d": 0.03, "In 5s": 0.034, "In 5p": 0.27}}, "ground_state": {"method": "r²SCAN", "program": "our DFT code", "energy_above_hull_meV_per_atom": 68, "magnetic_order": "antiferromagnetic", "kind_of_order_is_decided_in_this_method": false}, "notes_on_the_results": {"notes": ["Within 1.5 eV of the Fermi level the density of states, per eV and atom and averaged over about 0.1 eV, is highest (1.29) at −0.55 eV. It stays above half of that from −2.08 to +0.18 eV, which reaches beyond those 1.5 eV. Within 1.5 eV of the Fermi level it is lowest (0.53) at +0.25 eV.", "The remaining notes are on the crystal's structure and ground state.", "The magnetic order is undecided, since the lowest states are too close to rank with confidence."]}, "run_times": {"this_property": ["Our DFT code, r²SCAN single point with density of states (16 atoms, 243 k-points, 1,024-point k-mesh for the density of states, spin-polarised): 75 s on 16 vCPUs (AMD EPYC)."]}}